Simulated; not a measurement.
{"series": "A free film of rock salt (Fm-3m) MgO with (100) faces, 8 layers of cations thick, in a 2×2 cell, at its crystal's own lattice, with both faces ended alike", "what_changes": "the ending", "about": "These values are gathered from the members' own records, and the series may have further members that aren't given here. A pair of members is compared in the methods that have both. The methods disagree on it if two put it in opposite orders, each by more than any stated margin, and it's otherwise too close to tell if one is within that margin. Signs are counted likewise. A percentage is null where the mean size is within the margin. Agreement between methods doesn't show that they're right.", "quantities": [{"quantity": "the mean surface energy of its two faces, against free H2O at 0 K, in J/m²", "methods_and_checks": ["Single points, in VASP unless another code is named, on r²SCAN+rVV10 structures that the learned potential PET-MAD searched, at 0 K with static nuclei. One-shot HSE06 is HSE06's energy and levels on r²SCAN+rVV10's orbitals, without self-consistency. r²SCAN+rVV10's adsorption energies of water, with no vibrations, against 10 heats measured on oxides' powders: 39% off on average (our mark is 25%), and 10 are too large in size; the changes between them are 59% off (mark 50%), and 26 of 33 go the right way. This missed our marks. r²SCAN+rVV10's adsorption energies of water and ammonia, with no vibrations, against 6 from thermal desorption off single faces of TiO2 and MgO: 24% off on average (our mark is 25%), and 5 are too large in size; the changes between them are 40% off (mark 50%), and 6 of 6 go the right way. This met our marks. r²SCAN+rVV10's surface energies with water, against 7 measured on powders: 62% off on average (our mark is 25%), and 0 are too large in size; the changes between them are 92% off (mark 50%), and 13 of 17 go the right way. This missed our marks. A search with twice the effort, from another seed, found a lower form, by over 0.02 J/m², in 3 of 34 films with an ending or moved ions that keep their phase. The largest gain was 0.09 J/m², or 8% of their mean surface energy. The records give the forms so found, but a film with no such start may have missed as much."], "members": [{"member": "1 × (H2O taken up) on each face", "r²SCAN+rVV10": 0.979, "r²SCAN": 0.835, "PBEsol": 0.733, "LDA": 0.813, "one-shot HSE06": 0.78}, {"member": "2 × (H2O taken up) on each face", "r²SCAN+rVV10": 0.536, "r²SCAN": 0.451, "PBEsol": 0.35, "LDA": 0.272, "one-shot HSE06": 0.472}, {"member": "4 × (H2O taken up) on each face", "r²SCAN+rVV10": -0.515, "r²SCAN": -0.473, "PBEsol": -0.545, "LDA": -0.98, "one-shot HSE06": -0.274}, {"member": "5 × (H2O taken up) on each face", "note": "Some of its molecules are on no cation, and its levels depend on how those are turned, so they aren't compared.", "r²SCAN+rVV10": -1.012, "r²SCAN": -0.92, "PBEsol": -1.082, "LDA": -1.724, "one-shot HSE06": -0.667}], "agreement": {"margin": 0.02, "all methods": {"on_each_member's_sign": {"agree": 4, "disagree": 0}, "on_each_pair's_order": {"agree": 6, "disagree": 0}}, "r²SCAN against r²SCAN+rVV10": {"on_each_member's_sign": {"agree": 4, "disagree": 0}, "on_each_pair's_order": {"agree": 6, "disagree": 0}, "mean_difference": -0.0238, "mean_absolute_difference_as_percent_of_the_mean_size": 11.9, "mean_absolute_difference_in_changes_between_members_as_percent_of_their_mean_size": 11.9}, "PBEsol against r²SCAN+rVV10": {"on_each_member's_sign": {"agree": 4, "disagree": 0}, "on_each_pair's_order": {"agree": 6, "disagree": 0}, "mean_difference": -0.133, "mean_absolute_difference_as_percent_of_the_mean_size": 17.5, "mean_absolute_difference_in_changes_between_members_as_percent_of_their_mean_size": 10.9}, "LDA against r²SCAN+rVV10": {"on_each_member's_sign": {"agree": 4, "disagree": 0}, "on_each_pair's_order": {"agree": 6, "disagree": 0}, "mean_difference": -0.402, "mean_absolute_difference_as_percent_of_the_mean_size": 52.8, "mean_absolute_difference_in_changes_between_members_as_percent_of_their_mean_size": 26.2}, "one-shot HSE06 against r²SCAN+rVV10": {"on_each_member's_sign": {"agree": 4, "disagree": 0}, "on_each_pair's_order": {"agree": 6, "disagree": 0}, "mean_difference": 0.0807, "mean_absolute_difference_as_percent_of_the_mean_size": 27.9, "mean_absolute_difference_in_changes_between_members_as_percent_of_their_mean_size": 27.6}}}, {"quantity": "the film's energy over the compound's usual crystal, against free H2O at 0 K, in meV per cation", "methods_and_checks": ["Single points, in VASP unless another code is named, on r²SCAN+rVV10 structures that the learned potential PET-MAD searched, at 0 K with static nuclei. One-shot HSE06 is HSE06's energy and levels on r²SCAN+rVV10's orbitals, without self-consistency. r²SCAN+rVV10's adsorption energies of water, with no vibrations, against 10 heats measured on oxides' powders: 39% off on average (our mark is 25%), and 10 are too large in size; the changes between them are 59% off (mark 50%), and 26 of 33 go the right way. This missed our marks. r²SCAN+rVV10's adsorption energies of water and ammonia, with no vibrations, against 6 from thermal desorption off single faces of TiO2 and MgO: 24% off on average (our mark is 25%), and 5 are too large in size; the changes between them are 40% off (mark 50%), and 6 of 6 go the right way. This met our marks. r²SCAN+rVV10's surface energies with water, against 7 measured on powders: 62% off on average (our mark is 25%), and 0 are too large in size; the changes between them are 92% off (mark 50%), and 13 of 17 go the right way. This missed our marks. A search with twice the effort, from another seed, found a lower form, by over 0.02 J/m², in 3 of 34 films with an ending or moved ions that keep their phase. The largest gain was 0.09 J/m², or 8% of their mean surface energy. The records give the forms so found, but a film with no such start may have missed as much."], "members": [{"member": "1 × (H2O taken up) on each face", "r²SCAN+rVV10": 133.8, "r²SCAN": 114.3, "PBEsol": 100.2, "LDA": 111.3, "one-shot HSE06": 106.6}, {"member": "2 × (H2O taken up) on each face", "r²SCAN+rVV10": 73.3, "r²SCAN": 61.6, "PBEsol": 47.8, "LDA": 37.3, "one-shot HSE06": 64.6}, {"member": "4 × (H2O taken up) on each face", "r²SCAN+rVV10": -70.4, "r²SCAN": -64.7, "PBEsol": -74.5, "LDA": -134.1, "one-shot HSE06": -37.4}, {"member": "5 × (H2O taken up) on each face", "note": "Some of its molecules are on no cation, and its levels depend on how those are turned, so they aren't compared.", "r²SCAN+rVV10": -138.4, "r²SCAN": -125.8, "PBEsol": -148.0, "LDA": -235.8, "one-shot HSE06": -91.2}], "agreement": {"margin": 3.0, "all methods": {"on_each_member's_sign": {"agree": 4, "disagree": 0}, "on_each_pair's_order": {"agree": 6, "disagree": 0}}, "r²SCAN against r²SCAN+rVV10": {"on_each_member's_sign": {"agree": 4, "disagree": 0}, "on_each_pair's_order": {"agree": 6, "disagree": 0}, "mean_difference": -3.22, "mean_absolute_difference_as_percent_of_the_mean_size": 11.9, "mean_absolute_difference_in_changes_between_members_as_percent_of_their_mean_size": 11.8}, "PBEsol against r²SCAN+rVV10": {"on_each_member's_sign": {"agree": 4, "disagree": 0}, "on_each_pair's_order": {"agree": 6, "disagree": 0}, "mean_difference": -18.2, "mean_absolute_difference_as_percent_of_the_mean_size": 17.5, "mean_absolute_difference_in_changes_between_members_as_percent_of_their_mean_size": 10.9}, "LDA against r²SCAN+rVV10": {"on_each_member's_sign": {"agree": 4, "disagree": 0}, "on_each_pair's_order": {"agree": 6, "disagree": 0}, "mean_difference": -54.9, "mean_absolute_difference_as_percent_of_the_mean_size": 52.8, "mean_absolute_difference_in_changes_between_members_as_percent_of_their_mean_size": 26.3}, "one-shot HSE06 against r²SCAN+rVV10": {"on_each_member's_sign": {"agree": 4, "disagree": 0}, "on_each_pair's_order": {"agree": 6, "disagree": 0}, "mean_difference": 11.1, "mean_absolute_difference_as_percent_of_the_mean_size": 27.9, "mean_absolute_difference_in_changes_between_members_as_percent_of_their_mean_size": 27.6}}}, {"quantity": "the film's gap, in eV", "methods_and_checks": [{"for": ["1 × (H2O taken up) on each face", "2 × (H2O taken up) on each face", "4 × (H2O taken up) on each face", "5 × (H2O taken up) on each face", "2 × (HF taken up) on each face", "4 × (HF taken up) on each face", "2 × (HCl taken up) on each face", "1 × (NH3 taken up) on each face", "2 × (NH3 taken up) on each face", "2 × (O replaced by NH) on each face"], "about": "Single points, in VASP unless another code is named, on r²SCAN+rVV10 structures that the learned potential PET-MAD searched, at 0 K with static nuclei. One-shot HSE06 is HSE06's energy and levels on r²SCAN+rVV10's orbitals, without self-consistency. The crystals' ionisation energies in HSE06, one-shot or self-consistent, against 9 from photoemission on oxides and GaN: 7% off on average (our mark is 10%), and 3 are too large in size; the changes between them are 71% off (mark 50%), and 24 of 27 go the right way. This missed our marks. A search with twice the effort, from another seed, found a lower form, by over 0.02 J/m², in 3 of 34 films with an ending or moved ions that keep their phase. The largest gain was 0.09 J/m², or 8% of their mean surface energy. The records give the forms so found, but a film with no such start may have missed as much. With hydrogen on the faces, the levels depend on which of several nearly tied arrangements is lowest. In 33 of our first 94 watered films with several forms, those within 0.1 eV of each other differed by over 0.5 eV in the vacuum's step, and by up to 1.9 eV, or 30% of an ionisation energy. One-shot gaps are wider than self-consistent ones by 10% in TiO2, 32% in CeO2, and within 5% of them in our other compounds that had both."}, {"for": ["1 × (O replaced by 2 F) on each face", "2 × (O replaced by 2 F) on each face", "1 × (O replaced by 2 Cl) on each face", "1 × (3 O replaced by 2 N) on each face", "1 × (O added as a peroxide) on each face"], "about": "Single points, in VASP unless another code is named, on r²SCAN+rVV10 structures that the learned potential PET-MAD searched, at 0 K with static nuclei. One-shot HSE06 is HSE06's energy and levels on r²SCAN+rVV10's orbitals, without self-consistency. The crystals' ionisation energies in HSE06, one-shot or self-consistent, against 9 from photoemission on oxides and GaN: 7% off on average (our mark is 10%), and 3 are too large in size; the changes between them are 71% off (mark 50%), and 24 of 27 go the right way. This missed our marks. A search with twice the effort, from another seed, found a lower form, by over 0.02 J/m², in 3 of 34 films with an ending or moved ions that keep their phase. The largest gain was 0.09 J/m², or 8% of their mean surface energy. The records give the forms so found, but a film with no such start may have missed as much. One-shot gaps are wider than self-consistent ones by 10% in TiO2, 32% in CeO2, and within 5% of them in our other compounds that had both."}], "members": [{"member": "1 × (H2O taken up) on each face", "r²SCAN+rVV10": 4.14, "one-shot HSE06": 5.0}, {"member": "2 × (H2O taken up) on each face", "r²SCAN+rVV10": 4.22, "one-shot HSE06": 5.13}, {"member": "4 × (H2O taken up) on each face", "r²SCAN+rVV10": 3.94, "one-shot HSE06": 4.81}, {"member": "5 × (H2O taken up) on each face", "note": "Some of its molecules are on no cation, and its levels depend on how those are turned, so they aren't compared."}, {"member": "2 × (HF taken up) on each face", "r²SCAN+rVV10": 5.0, "one-shot HSE06": 5.9}, {"member": "4 × (HF taken up) on each face", "r²SCAN+rVV10": 4.38, "one-shot HSE06": 5.25}, {"member": "2 × (HCl taken up) on each face", "r²SCAN+rVV10": 4.3, "one-shot HSE06": 5.12}, {"member": "1 × (NH3 taken up) on each face", "r²SCAN+rVV10": 3.2, "one-shot HSE06": 3.96}, {"member": "2 × (NH3 taken up) on each face", "r²SCAN+rVV10": 2.92, "one-shot HSE06": 3.66}, {"member": "1 × (O replaced by 2 F) on each face", "r²SCAN+rVV10": 4.78, "one-shot HSE06": 5.69}, {"member": "2 × (O replaced by 2 F) on each face", "r²SCAN+rVV10": 4.17, "one-shot HSE06": 5.12}, {"member": "1 × (O replaced by 2 Cl) on each face", "r²SCAN+rVV10": 4.42, "one-shot HSE06": 5.2}, {"member": "2 × (O replaced by NH) on each face", "r²SCAN+rVV10": 3.24, "one-shot HSE06": 3.99}, {"member": "1 × (3 O replaced by 2 N) on each face", "r²SCAN+rVV10": 1.2, "one-shot HSE06": 1.79}, {"member": "1 × (O added as a peroxide) on each face", "r²SCAN+rVV10": 4.17, "one-shot HSE06": 5.43}], "agreement": {"margin": 0.05, "one-shot HSE06 against r²SCAN+rVV10": {"on_each_member's_sign": {"agree": 14, "disagree": 0}, "on_each_pair's_order": {"agree": 79, "disagree": 3, "too_close_to_tell": 9}, "mean_difference": 0.855, "mean_absolute_difference_as_percent_of_the_mean_size": 22.1, "mean_absolute_difference_in_changes_between_members_as_percent_of_their_mean_size": 15.7}}}, {"quantity": "the crystal's ionisation energy through the film's faces, as their mean, in eV", "methods_and_checks": [{"for": ["1 × (H2O taken up) on each face", "2 × (H2O taken up) on each face", "4 × (H2O taken up) on each face", "5 × (H2O taken up) on each face", "2 × (HF taken up) on each face", "4 × (HF taken up) on each face", "2 × (HCl taken up) on each face", "1 × (NH3 taken up) on each face", "2 × (NH3 taken up) on each face", "2 × (O replaced by NH) on each face"], "about": "Single points, in VASP unless another code is named, on r²SCAN+rVV10 structures that the learned potential PET-MAD searched, at 0 K with static nuclei. One-shot HSE06 is HSE06's energy and levels on r²SCAN+rVV10's orbitals, without self-consistency. The crystals' ionisation energies in HSE06, one-shot or self-consistent, against 9 from photoemission on oxides and GaN: 7% off on average (our mark is 10%), and 3 are too large in size; the changes between them are 71% off (mark 50%), and 24 of 27 go the right way. This missed our marks. A search with twice the effort, from another seed, found a lower form, by over 0.02 J/m², in 3 of 34 films with an ending or moved ions that keep their phase. The largest gain was 0.09 J/m², or 8% of their mean surface energy. The records give the forms so found, but a film with no such start may have missed as much. With hydrogen on the faces, the levels depend on which of several nearly tied arrangements is lowest. In 33 of our first 94 watered films with several forms, those within 0.1 eV of each other differed by over 0.5 eV in the vacuum's step, and by up to 1.9 eV, or 30% of an ionisation energy. One-shot gaps are wider than self-consistent ones by 10% in TiO2, 32% in CeO2, and within 5% of them in our other compounds that had both."}, {"for": ["1 × (O replaced by 2 F) on each face", "2 × (O replaced by 2 F) on each face", "1 × (O replaced by 2 Cl) on each face", "1 × (3 O replaced by 2 N) on each face", "1 × (O added as a peroxide) on each face"], "about": "Single points, in VASP unless another code is named, on r²SCAN+rVV10 structures that the learned potential PET-MAD searched, at 0 K with static nuclei. One-shot HSE06 is HSE06's energy and levels on r²SCAN+rVV10's orbitals, without self-consistency. The crystals' ionisation energies in HSE06, one-shot or self-consistent, against 9 from photoemission on oxides and GaN: 7% off on average (our mark is 10%), and 3 are too large in size; the changes between them are 71% off (mark 50%), and 24 of 27 go the right way. This missed our marks. A search with twice the effort, from another seed, found a lower form, by over 0.02 J/m², in 3 of 34 films with an ending or moved ions that keep their phase. The largest gain was 0.09 J/m², or 8% of their mean surface energy. The records give the forms so found, but a film with no such start may have missed as much. One-shot gaps are wider than self-consistent ones by 10% in TiO2, 32% in CeO2, and within 5% of them in our other compounds that had both."}], "members": [{"member": "1 × (H2O taken up) on each face", "r²SCAN+rVV10": 5.55, "one-shot HSE06": 6.33}, {"member": "2 × (H2O taken up) on each face", "r²SCAN+rVV10": 5.64, "one-shot HSE06": 6.42}, {"member": "4 × (H2O taken up) on each face", "r²SCAN+rVV10": 4.98, "one-shot HSE06": 5.76}, {"member": "5 × (H2O taken up) on each face", "note": "Some of its molecules are on no cation, and its levels depend on how those are turned, so they aren't compared."}, {"member": "2 × (HF taken up) on each face", "r²SCAN+rVV10": 6.58, "one-shot HSE06": 7.36}, {"member": "4 × (HF taken up) on each face", "r²SCAN+rVV10": 5.48, "one-shot HSE06": 6.26}, {"member": "2 × (HCl taken up) on each face", "r²SCAN+rVV10": 8.92, "one-shot HSE06": 9.7}, {"member": "1 × (NH3 taken up) on each face", "r²SCAN+rVV10": 3.96, "one-shot HSE06": 4.74}, {"member": "2 × (NH3 taken up) on each face", "r²SCAN+rVV10": 3.55, "one-shot HSE06": 4.34}, {"member": "1 × (O replaced by 2 F) on each face", "r²SCAN+rVV10": 7.03, "one-shot HSE06": 7.81}, {"member": "2 × (O replaced by 2 F) on each face", "r²SCAN+rVV10": 6.5, "one-shot HSE06": 7.28}, {"member": "1 × (O replaced by 2 Cl) on each face", "r²SCAN+rVV10": 8.61, "one-shot HSE06": 9.39}, {"member": "2 × (O replaced by NH) on each face", "r²SCAN+rVV10": 5.2, "one-shot HSE06": 5.98}, {"member": "1 × (3 O replaced by 2 N) on each face", "r²SCAN+rVV10": 6.61, "one-shot HSE06": 7.39}, {"member": "1 × (O added as a peroxide) on each face", "r²SCAN+rVV10": 6.47, "one-shot HSE06": 7.25}], "agreement": {"margin": 0.05, "one-shot HSE06 against r²SCAN+rVV10": {"on_each_member's_sign": {"agree": 14, "disagree": 0}, "on_each_pair's_order": {"agree": 89, "disagree": 0, "too_close_to_tell": 2}, "mean_difference": 0.781, "mean_absolute_difference_as_percent_of_the_mean_size": 12.8, "mean_absolute_difference_in_changes_between_members_as_percent_of_their_mean_size": 0.1}}}, {"quantity": "the energy of the change from the bare film, against free H2O at 0 K, in eV for each (H2O taken up)", "methods_and_checks": ["Single points, in VASP unless another code is named, on r²SCAN+rVV10 structures that the learned potential PET-MAD searched, at 0 K with static nuclei. One-shot HSE06 is HSE06's energy and levels on r²SCAN+rVV10's orbitals, without self-consistency. r²SCAN+rVV10's adsorption energies of water, with no vibrations, against 10 heats measured on oxides' powders: 39% off on average (our mark is 25%), and 10 are too large in size; the changes between them are 59% off (mark 50%), and 26 of 33 go the right way. This missed our marks. r²SCAN+rVV10's adsorption energies of water and ammonia, with no vibrations, against 6 from thermal desorption off single faces of TiO2 and MgO: 24% off on average (our mark is 25%), and 5 are too large in size; the changes between them are 40% off (mark 50%), and 6 of 6 go the right way. This met our marks. r²SCAN+rVV10's surface energies with water, against 7 measured on powders: 62% off on average (our mark is 25%), and 0 are too large in size; the changes between them are 92% off (mark 50%), and 13 of 17 go the right way. This missed our marks. A search with twice the effort, from another seed, found a lower form, by over 0.02 J/m², in 3 of 34 films with an ending or moved ions that keep their phase. The largest gain was 0.09 J/m², or 8% of their mean surface energy. The records give the forms so found, but a film with no such start may have missed as much."], "members": [{"member": "1 × (H2O taken up) on each face", "r²SCAN+rVV10": -0.668, "r²SCAN": -0.572, "PBEsol": -0.587, "LDA": -0.832, "one-shot HSE06": -0.439}, {"member": "2 × (H2O taken up) on each face", "r²SCAN+rVV10": -0.818, "r²SCAN": -0.707, "PBEsol": -0.712, "LDA": -1.008, "one-shot HSE06": -0.556}, {"member": "4 × (H2O taken up) on each face", "r²SCAN+rVV10": -0.984, "r²SCAN": -0.859, "PBEsol": -0.845, "LDA": -1.189, "one-shot HSE06": -0.686}, {"member": "5 × (H2O taken up) on each face", "note": "Some of its molecules are on no cation, and its levels depend on how those are turned, so they aren't compared.", "r²SCAN+rVV10": -1.005, "r²SCAN": -0.883, "PBEsol": -0.911, "LDA": -1.277, "one-shot HSE06": -0.721}], "agreement": {"margin": 0.03, "all methods": {"on_each_member's_sign": {"agree": 4, "disagree": 0}, "on_each_pair's_order": {"agree": 5, "disagree": 0, "too_close_to_tell": 1}}, "r²SCAN against r²SCAN+rVV10": {"on_each_member's_sign": {"agree": 4, "disagree": 0}, "on_each_pair's_order": {"agree": 5, "disagree": 0, "too_close_to_tell": 1}, "mean_difference": 0.113, "mean_absolute_difference_as_percent_of_the_mean_size": 13.1, "mean_absolute_difference_in_changes_between_members_as_percent_of_their_mean_size": 8.3}, "PBEsol against r²SCAN+rVV10": {"on_each_member's_sign": {"agree": 4, "disagree": 0}, "on_each_pair's_order": {"agree": 5, "disagree": 0, "too_close_to_tell": 1}, "mean_difference": 0.105, "mean_absolute_difference_as_percent_of_the_mean_size": 12.1, "mean_absolute_difference_in_changes_between_members_as_percent_of_their_mean_size": 15.8}, "LDA against r²SCAN+rVV10": {"on_each_member's_sign": {"agree": 4, "disagree": 0}, "on_each_pair's_order": {"agree": 5, "disagree": 0, "too_close_to_tell": 1}, "mean_difference": -0.208, "mean_absolute_difference_as_percent_of_the_mean_size": 23.9, "mean_absolute_difference_in_changes_between_members_as_percent_of_their_mean_size": 28.8}, "one-shot HSE06 against r²SCAN+rVV10": {"on_each_member's_sign": {"agree": 4, "disagree": 0}, "on_each_pair's_order": {"agree": 5, "disagree": 0, "too_close_to_tell": 1}, "mean_difference": 0.268, "mean_absolute_difference_as_percent_of_the_mean_size": 30.9, "mean_absolute_difference_in_changes_between_members_as_percent_of_their_mean_size": 19.5}}}, {"quantity": "the mean surface stress, in N/m", "methods_and_checks": ["Single points, in VASP unless another code is named, on r²SCAN+rVV10 structures that the learned potential PET-MAD searched, at 0 K with static nuclei. One-shot HSE06 is HSE06's energy and levels on r²SCAN+rVV10's orbitals, without self-consistency. It hasn't been checked against measurements. A search with twice the effort, from another seed, found a lower form, by over 0.02 J/m², in 3 of 34 films with an ending or moved ions that keep their phase. The largest gain was 0.09 J/m², or 8% of their mean surface energy. The records give the forms so found, but a film with no such start may have missed as much."], "members": [{"member": "1 × (H2O taken up) on each face", "r²SCAN+rVV10": 2.96}, {"member": "2 × (H2O taken up) on each face", "r²SCAN+rVV10": 2.46}, {"member": "4 × (H2O taken up) on each face", "r²SCAN+rVV10": 1.35}, {"member": "5 × (H2O taken up) on each face", "note": "Some of its molecules are on no cation, and its levels depend on how those are turned, so they aren't compared.", "r²SCAN+rVV10": 0.83}, {"member": "2 × (HF taken up) on each face", "r²SCAN+rVV10": 2.31}, {"member": "4 × (HF taken up) on each face", "r²SCAN+rVV10": 1.31}, {"member": "2 × (HCl taken up) on each face", "r²SCAN+rVV10": 1.03}, {"member": "1 × (NH3 taken up) on each face", "r²SCAN+rVV10": 3.05}, {"member": "2 × (NH3 taken up) on each face", "r²SCAN+rVV10": 2.49}, {"member": "1 × (O replaced by 2 F) on each face", "r²SCAN+rVV10": 3.03}, {"member": "2 × (O replaced by 2 F) on each face", "r²SCAN+rVV10": -1.06}, {"member": "1 × (O replaced by 2 Cl) on each face", "r²SCAN+rVV10": 1.07}, {"member": "2 × (O replaced by NH) on each face", "r²SCAN+rVV10": 0.24}, {"member": "1 × (3 O replaced by 2 N) on each face", "r²SCAN+rVV10": 0.46}, {"member": "1 × (O added as a peroxide) on each face", "r²SCAN+rVV10": 2.3}]}, {"quantity": "the mean surface energy of its two faces, against free HF at 0 K, in J/m²", "methods_and_checks": ["Single points, in VASP unless another code is named, on r²SCAN+rVV10 structures that the learned potential PET-MAD searched, at 0 K with static nuclei. One-shot HSE06 is HSE06's energy and levels on r²SCAN+rVV10's orbitals, without self-consistency. It hasn't been checked against measurements. A search with twice the effort, from another seed, found a lower form, by over 0.02 J/m², in 3 of 34 films with an ending or moved ions that keep their phase. The largest gain was 0.09 J/m², or 8% of their mean surface energy. The records give the forms so found, but a film with no such start may have missed as much."], "members": [{"member": "2 × (HF taken up) on each face", "r²SCAN+rVV10": -0.011, "r²SCAN": -0.135, "PBEsol": -0.129, "LDA": -0.169, "one-shot HSE06": -0.125}, {"member": "4 × (HF taken up) on each face", "r²SCAN+rVV10": -1.904, "r²SCAN": -1.989, "PBEsol": -1.741, "LDA": -1.992, "one-shot HSE06": -1.853}], "agreement": {"margin": 0.02, "all methods": {"on_each_member's_sign": {"agree": 1, "disagree": 0, "too_close_to_tell": 1}, "on_each_pair's_order": {"agree": 1, "disagree": 0}}, "r²SCAN against r²SCAN+rVV10": {"on_each_member's_sign": {"agree": 1, "disagree": 0, "too_close_to_tell": 1}, "on_each_pair's_order": {"agree": 1, "disagree": 0}, "mean_difference": -0.105, "mean_absolute_difference_as_percent_of_the_mean_size": 10.9, "mean_absolute_difference_in_changes_between_members_as_percent_of_their_mean_size": 2.1}, "PBEsol against r²SCAN+rVV10": {"on_each_member's_sign": {"agree": 1, "disagree": 0, "too_close_to_tell": 1}, "on_each_pair's_order": {"agree": 1, "disagree": 0}, "mean_difference": 0.0225, "mean_absolute_difference_as_percent_of_the_mean_size": 14.7, "mean_absolute_difference_in_changes_between_members_as_percent_of_their_mean_size": 14.8}, "LDA against r²SCAN+rVV10": {"on_each_member's_sign": {"agree": 1, "disagree": 0, "too_close_to_tell": 1}, "on_each_pair's_order": {"agree": 1, "disagree": 0}, "mean_difference": -0.123, "mean_absolute_difference_as_percent_of_the_mean_size": 12.8, "mean_absolute_difference_in_changes_between_members_as_percent_of_their_mean_size": 3.7}, "one-shot HSE06 against r²SCAN+rVV10": {"on_each_member's_sign": {"agree": 1, "disagree": 0, "too_close_to_tell": 1}, "on_each_pair's_order": {"agree": 1, "disagree": 0}, "mean_difference": -0.0315, "mean_absolute_difference_as_percent_of_the_mean_size": 8.6, "mean_absolute_difference_in_changes_between_members_as_percent_of_their_mean_size": 8.7}}}, {"quantity": "the film's energy over the compound's usual crystal, against free HF at 0 K, in meV per cation", "methods_and_checks": ["Single points, in VASP unless another code is named, on r²SCAN+rVV10 structures that the learned potential PET-MAD searched, at 0 K with static nuclei. One-shot HSE06 is HSE06's energy and levels on r²SCAN+rVV10's orbitals, without self-consistency. It hasn't been checked against measurements. A search with twice the effort, from another seed, found a lower form, by over 0.02 J/m², in 3 of 34 films with an ending or moved ions that keep their phase. The largest gain was 0.09 J/m², or 8% of their mean surface energy. The records give the forms so found, but a film with no such start may have missed as much."], "members": [{"member": "2 × (HF taken up) on each face", "r²SCAN+rVV10": -1.5, "r²SCAN": -18.5, "PBEsol": -17.7, "LDA": -23.1, "one-shot HSE06": -17.1}, {"member": "4 × (HF taken up) on each face", "r²SCAN+rVV10": -260.4, "r²SCAN": -272.0, "PBEsol": -238.0, "LDA": -272.4, "one-shot HSE06": -253.5}], "agreement": {"margin": 3.0, "all methods": {"on_each_member's_sign": {"agree": 1, "disagree": 0, "too_close_to_tell": 1}, "on_each_pair's_order": {"agree": 1, "disagree": 0}}, "r²SCAN against r²SCAN+rVV10": {"on_each_member's_sign": {"agree": 1, "disagree": 0, "too_close_to_tell": 1}, "on_each_pair's_order": {"agree": 1, "disagree": 0}, "mean_difference": -14.3, "mean_absolute_difference_as_percent_of_the_mean_size": 10.9, "mean_absolute_difference_in_changes_between_members_as_percent_of_their_mean_size": 2.1}, "PBEsol against r²SCAN+rVV10": {"on_each_member's_sign": {"agree": 1, "disagree": 0, "too_close_to_tell": 1}, "on_each_pair's_order": {"agree": 1, "disagree": 0}, "mean_difference": 3.1, "mean_absolute_difference_as_percent_of_the_mean_size": 14.7, "mean_absolute_difference_in_changes_between_members_as_percent_of_their_mean_size": 14.9}, "LDA against r²SCAN+rVV10": {"on_each_member's_sign": {"agree": 1, "disagree": 0, "too_close_to_tell": 1}, "on_each_pair's_order": {"agree": 1, "disagree": 0}, "mean_difference": -16.8, "mean_absolute_difference_as_percent_of_the_mean_size": 12.8, "mean_absolute_difference_in_changes_between_members_as_percent_of_their_mean_size": 3.7}, "one-shot HSE06 against r²SCAN+rVV10": {"on_each_member's_sign": {"agree": 1, "disagree": 0, "too_close_to_tell": 1}, "on_each_pair's_order": {"agree": 1, "disagree": 0}, "mean_difference": -4.35, "mean_absolute_difference_as_percent_of_the_mean_size": 8.6, "mean_absolute_difference_in_changes_between_members_as_percent_of_their_mean_size": 8.7}}}, {"quantity": "the energy of the change from the bare film, against free HF at 0 K, in eV for each (HF taken up)", "methods_and_checks": ["Single points, in VASP unless another code is named, on r²SCAN+rVV10 structures that the learned potential PET-MAD searched, at 0 K with static nuclei. One-shot HSE06 is HSE06's energy and levels on r²SCAN+rVV10's orbitals, without self-consistency. It hasn't been checked against measurements. A search with twice the effort, from another seed, found a lower form, by over 0.02 J/m², in 3 of 34 films with an ending or moved ions that keep their phase. The largest gain was 0.09 J/m², or 8% of their mean surface energy. The records give the forms so found, but a film with no such start may have missed as much."], "members": [{"member": "2 × (HF taken up) on each face", "r²SCAN+rVV10": -1.417, "r²SCAN": -1.348, "PBEsol": -1.236, "LDA": -1.491, "one-shot HSE06": -1.209}, {"member": "4 × (HF taken up) on each face", "r²SCAN+rVV10": -1.744, "r²SCAN": -1.688, "PBEsol": -1.5, "LDA": -1.743, "one-shot HSE06": -1.55}], "agreement": {"margin": 0.03, "all methods": {"on_each_member's_sign": {"agree": 2, "disagree": 0}, "on_each_pair's_order": {"agree": 1, "disagree": 0}}, "r²SCAN against r²SCAN+rVV10": {"on_each_member's_sign": {"agree": 2, "disagree": 0}, "on_each_pair's_order": {"agree": 1, "disagree": 0}, "mean_difference": 0.0625, "mean_absolute_difference_as_percent_of_the_mean_size": 4.0, "mean_absolute_difference_in_changes_between_members_as_percent_of_their_mean_size": 4.0}, "PBEsol against r²SCAN+rVV10": {"on_each_member's_sign": {"agree": 2, "disagree": 0}, "on_each_pair's_order": {"agree": 1, "disagree": 0}, "mean_difference": 0.213, "mean_absolute_difference_as_percent_of_the_mean_size": 13.4, "mean_absolute_difference_in_changes_between_members_as_percent_of_their_mean_size": 19.3}, "LDA against r²SCAN+rVV10": {"on_each_member's_sign": {"agree": 2, "disagree": 0}, "on_each_pair's_order": {"agree": 1, "disagree": 0}, "mean_difference": -0.0365, "mean_absolute_difference_as_percent_of_the_mean_size": 2.4, "mean_absolute_difference_in_changes_between_members_as_percent_of_their_mean_size": 22.9}, "one-shot HSE06 against r²SCAN+rVV10": {"on_each_member's_sign": {"agree": 2, "disagree": 0}, "on_each_pair's_order": {"agree": 1, "disagree": 0}, "mean_difference": 0.201, "mean_absolute_difference_as_percent_of_the_mean_size": 12.7, "mean_absolute_difference_in_changes_between_members_as_percent_of_their_mean_size": 4.3}}}, {"quantity": "the mean surface energy of its two faces, against free NH3 at 0 K, in J/m²", "methods_and_checks": ["Single points, in VASP unless another code is named, on r²SCAN+rVV10 structures that the learned potential PET-MAD searched, at 0 K with static nuclei. One-shot HSE06 is HSE06's energy and levels on r²SCAN+rVV10's orbitals, without self-consistency. r²SCAN+rVV10's adsorption energies of water, with no vibrations, against 10 heats measured on oxides' powders: 39% off on average (our mark is 25%), and 10 are too large in size; the changes between them are 59% off (mark 50%), and 26 of 33 go the right way. This missed our marks. r²SCAN+rVV10's adsorption energies of water and ammonia, with no vibrations, against 6 from thermal desorption off single faces of TiO2 and MgO: 24% off on average (our mark is 25%), and 5 are too large in size; the changes between them are 40% off (mark 50%), and 6 of 6 go the right way. This met our marks. r²SCAN+rVV10's surface energies with water, against 7 measured on powders: 62% off on average (our mark is 25%), and 0 are too large in size; the changes between them are 92% off (mark 50%), and 13 of 17 go the right way. This missed our marks. A search with twice the effort, from another seed, found a lower form, by over 0.02 J/m², in 3 of 34 films with an ending or moved ions that keep their phase. The largest gain was 0.09 J/m², or 8% of their mean surface energy. The records give the forms so found, but a film with no such start may have missed as much."], "members": [{"member": "1 × (NH3 taken up) on each face", "r²SCAN+rVV10": 1.006, "r²SCAN": 0.87, "PBEsol": 0.779, "LDA": 0.876, "one-shot HSE06": 0.81}, {"member": "2 × (NH3 taken up) on each face", "r²SCAN+rVV10": 0.728, "r²SCAN": 0.662, "PBEsol": 0.574, "LDA": 0.515, "one-shot HSE06": 0.685}], "agreement": {"margin": 0.02, "all methods": {"on_each_member's_sign": {"agree": 2, "disagree": 0}, "on_each_pair's_order": {"agree": 1, "disagree": 0}}, "r²SCAN against r²SCAN+rVV10": {"on_each_member's_sign": {"agree": 2, "disagree": 0}, "on_each_pair's_order": {"agree": 1, "disagree": 0}, "mean_difference": -0.101, "mean_absolute_difference_as_percent_of_the_mean_size": 11.6, "mean_absolute_difference_in_changes_between_members_as_percent_of_their_mean_size": 25.2}, "PBEsol against r²SCAN+rVV10": {"on_each_member's_sign": {"agree": 2, "disagree": 0}, "on_each_pair's_order": {"agree": 1, "disagree": 0}, "mean_difference": -0.191, "mean_absolute_difference_as_percent_of_the_mean_size": 22.0, "mean_absolute_difference_in_changes_between_members_as_percent_of_their_mean_size": 26.3}, "LDA against r²SCAN+rVV10": {"on_each_member's_sign": {"agree": 2, "disagree": 0}, "on_each_pair's_order": {"agree": 1, "disagree": 0}, "mean_difference": -0.171, "mean_absolute_difference_as_percent_of_the_mean_size": 19.8, "mean_absolute_difference_in_changes_between_members_as_percent_of_their_mean_size": 29.9}, "one-shot HSE06 against r²SCAN+rVV10": {"on_each_member's_sign": {"agree": 2, "disagree": 0}, "on_each_pair's_order": {"agree": 1, "disagree": 0}, "mean_difference": -0.119, "mean_absolute_difference_as_percent_of_the_mean_size": 13.8, "mean_absolute_difference_in_changes_between_members_as_percent_of_their_mean_size": 55.0}}}, {"quantity": "the film's energy over the compound's usual crystal, against free NH3 at 0 K, in meV per cation", "methods_and_checks": ["Single points, in VASP unless another code is named, on r²SCAN+rVV10 structures that the learned potential PET-MAD searched, at 0 K with static nuclei. One-shot HSE06 is HSE06's energy and levels on r²SCAN+rVV10's orbitals, without self-consistency. r²SCAN+rVV10's adsorption energies of water, with no vibrations, against 10 heats measured on oxides' powders: 39% off on average (our mark is 25%), and 10 are too large in size; the changes between them are 59% off (mark 50%), and 26 of 33 go the right way. This missed our marks. r²SCAN+rVV10's adsorption energies of water and ammonia, with no vibrations, against 6 from thermal desorption off single faces of TiO2 and MgO: 24% off on average (our mark is 25%), and 5 are too large in size; the changes between them are 40% off (mark 50%), and 6 of 6 go the right way. This met our marks. r²SCAN+rVV10's surface energies with water, against 7 measured on powders: 62% off on average (our mark is 25%), and 0 are too large in size; the changes between them are 92% off (mark 50%), and 13 of 17 go the right way. This missed our marks. A search with twice the effort, from another seed, found a lower form, by over 0.02 J/m², in 3 of 34 films with an ending or moved ions that keep their phase. The largest gain was 0.09 J/m², or 8% of their mean surface energy. The records give the forms so found, but a film with no such start may have missed as much."], "members": [{"member": "1 × (NH3 taken up) on each face", "r²SCAN+rVV10": 137.6, "r²SCAN": 119.0, "PBEsol": 106.5, "LDA": 119.8, "one-shot HSE06": 110.8}, {"member": "2 × (NH3 taken up) on each face", "r²SCAN+rVV10": 99.5, "r²SCAN": 90.6, "PBEsol": 78.5, "LDA": 70.4, "one-shot HSE06": 93.6}], "agreement": {"margin": 3.0, "all methods": {"on_each_member's_sign": {"agree": 2, "disagree": 0}, "on_each_pair's_order": {"agree": 1, "disagree": 0}}, "r²SCAN against r²SCAN+rVV10": {"on_each_member's_sign": {"agree": 2, "disagree": 0}, "on_each_pair's_order": {"agree": 1, "disagree": 0}, "mean_difference": -13.8, "mean_absolute_difference_as_percent_of_the_mean_size": 11.6, "mean_absolute_difference_in_changes_between_members_as_percent_of_their_mean_size": 25.5}, "PBEsol against r²SCAN+rVV10": {"on_each_member's_sign": {"agree": 2, "disagree": 0}, "on_each_pair's_order": {"agree": 1, "disagree": 0}, "mean_difference": -26.0, "mean_absolute_difference_as_percent_of_the_mean_size": 22.0, "mean_absolute_difference_in_changes_between_members_as_percent_of_their_mean_size": 26.5}, "LDA against r²SCAN+rVV10": {"on_each_member's_sign": {"agree": 2, "disagree": 0}, "on_each_pair's_order": {"agree": 1, "disagree": 0}, "mean_difference": -23.4, "mean_absolute_difference_as_percent_of_the_mean_size": 19.8, "mean_absolute_difference_in_changes_between_members_as_percent_of_their_mean_size": 29.7}, "one-shot HSE06 against r²SCAN+rVV10": {"on_each_member's_sign": {"agree": 2, "disagree": 0}, "on_each_pair's_order": {"agree": 1, "disagree": 0}, "mean_difference": -16.4, "mean_absolute_difference_as_percent_of_the_mean_size": 13.8, "mean_absolute_difference_in_changes_between_members_as_percent_of_their_mean_size": 54.9}}}, {"quantity": "the energy of the change from the bare film, against free NH3 at 0 K, in eV for each (NH3 taken up)", "methods_and_checks": ["Single points, in VASP unless another code is named, on r²SCAN+rVV10 structures that the learned potential PET-MAD searched, at 0 K with static nuclei. One-shot HSE06 is HSE06's energy and levels on r²SCAN+rVV10's orbitals, without self-consistency. r²SCAN+rVV10's adsorption energies of water, with no vibrations, against 10 heats measured on oxides' powders: 39% off on average (our mark is 25%), and 10 are too large in size; the changes between them are 59% off (mark 50%), and 26 of 33 go the right way. This missed our marks. r²SCAN+rVV10's adsorption energies of water and ammonia, with no vibrations, against 6 from thermal desorption off single faces of TiO2 and MgO: 24% off on average (our mark is 25%), and 5 are too large in size; the changes between them are 40% off (mark 50%), and 6 of 6 go the right way. This met our marks. r²SCAN+rVV10's surface energies with water, against 7 measured on powders: 62% off on average (our mark is 25%), and 0 are too large in size; the changes between them are 92% off (mark 50%), and 13 of 17 go the right way. This missed our marks. A search with twice the effort, from another seed, found a lower form, by over 0.02 J/m², in 3 of 34 films with an ending or moved ions that keep their phase. The largest gain was 0.09 J/m², or 8% of their mean surface energy. The records give the forms so found, but a film with no such start may have missed as much."], "members": [{"member": "1 × (NH3 taken up) on each face", "r²SCAN+rVV10": -0.608, "r²SCAN": -0.496, "PBEsol": -0.485, "LDA": -0.694, "one-shot HSE06": -0.372}, {"member": "2 × (NH3 taken up) on each face", "r²SCAN+rVV10": -0.609, "r²SCAN": -0.476, "PBEsol": -0.467, "LDA": -0.743, "one-shot HSE06": -0.323}], "agreement": {"margin": 0.03, "all methods": {"on_each_member's_sign": {"agree": 2, "disagree": 0}, "on_each_pair's_order": {"agree": 0, "disagree": 1}}, "r²SCAN against r²SCAN+rVV10": {"on_each_member's_sign": {"agree": 2, "disagree": 0}, "on_each_pair's_order": {"agree": 0, "disagree": 0, "too_close_to_tell": 1}, "mean_difference": 0.122, "mean_absolute_difference_as_percent_of_the_mean_size": 20.1, "mean_absolute_difference_in_changes_between_members_as_percent_of_their_mean_size": null}, "PBEsol against r²SCAN+rVV10": {"on_each_member's_sign": {"agree": 2, "disagree": 0}, "on_each_pair's_order": {"agree": 0, "disagree": 0, "too_close_to_tell": 1}, "mean_difference": 0.132, "mean_absolute_difference_as_percent_of_the_mean_size": 21.8, "mean_absolute_difference_in_changes_between_members_as_percent_of_their_mean_size": null}, "LDA against r²SCAN+rVV10": {"on_each_member's_sign": {"agree": 2, "disagree": 0}, "on_each_pair's_order": {"agree": 0, "disagree": 0, "too_close_to_tell": 1}, "mean_difference": -0.11, "mean_absolute_difference_as_percent_of_the_mean_size": 18.1, "mean_absolute_difference_in_changes_between_members_as_percent_of_their_mean_size": null}, "one-shot HSE06 against r²SCAN+rVV10": {"on_each_member's_sign": {"agree": 2, "disagree": 0}, "on_each_pair's_order": {"agree": 0, "disagree": 0, "too_close_to_tell": 1}, "mean_difference": 0.261, "mean_absolute_difference_as_percent_of_the_mean_size": 42.9, "mean_absolute_difference_in_changes_between_members_as_percent_of_their_mean_size": null}}}, {"quantity": "the mean surface energy of its two faces, against free HF and H2O at 0 K, in J/m²", "methods_and_checks": ["Single points, in VASP unless another code is named, on r²SCAN+rVV10 structures that the learned potential PET-MAD searched, at 0 K with static nuclei. One-shot HSE06 is HSE06's energy and levels on r²SCAN+rVV10's orbitals, without self-consistency. It hasn't been checked against measurements. A search with twice the effort, from another seed, found a lower form, by over 0.02 J/m², in 3 of 34 films with an ending or moved ions that keep their phase. The largest gain was 0.09 J/m², or 8% of their mean surface energy. The records give the forms so found, but a film with no such start may have missed as much."], "members": [{"member": "1 × (O replaced by 2 F) on each face", "r²SCAN+rVV10": 0.661, "r²SCAN": 0.49, "PBEsol": 0.484, "LDA": 0.593, "one-shot HSE06": 0.443}, {"member": "2 × (O replaced by 2 F) on each face", "r²SCAN+rVV10": -0.407, "r²SCAN": -0.593, "PBEsol": -0.431, "LDA": -0.421, "one-shot HSE06": -0.618}], "agreement": {"margin": 0.02, "all methods": {"on_each_member's_sign": {"agree": 2, "disagree": 0}, "on_each_pair's_order": {"agree": 1, "disagree": 0}}, "r²SCAN against r²SCAN+rVV10": {"on_each_member's_sign": {"agree": 2, "disagree": 0}, "on_each_pair's_order": {"agree": 1, "disagree": 0}, "mean_difference": -0.179, "mean_absolute_difference_as_percent_of_the_mean_size": 33.4, "mean_absolute_difference_in_changes_between_members_as_percent_of_their_mean_size": 1.4}, "PBEsol against r²SCAN+rVV10": {"on_each_member's_sign": {"agree": 2, "disagree": 0}, "on_each_pair's_order": {"agree": 1, "disagree": 0}, "mean_difference": -0.101, "mean_absolute_difference_as_percent_of_the_mean_size": 18.8, "mean_absolute_difference_in_changes_between_members_as_percent_of_their_mean_size": 14.3}, "LDA against r²SCAN+rVV10": {"on_each_member's_sign": {"agree": 2, "disagree": 0}, "on_each_pair's_order": {"agree": 1, "disagree": 0}, "mean_difference": -0.041, "mean_absolute_difference_as_percent_of_the_mean_size": 7.7, "mean_absolute_difference_in_changes_between_members_as_percent_of_their_mean_size": 5.1}, "one-shot HSE06 against r²SCAN+rVV10": {"on_each_member's_sign": {"agree": 2, "disagree": 0}, "on_each_pair's_order": {"agree": 1, "disagree": 0}, "mean_difference": -0.215, "mean_absolute_difference_as_percent_of_the_mean_size": 40.2, "mean_absolute_difference_in_changes_between_members_as_percent_of_their_mean_size": 0.7}}}, {"quantity": "the film's energy over the compound's usual crystal, against free HF and H2O at 0 K, in meV per cation", "methods_and_checks": ["Single points, in VASP unless another code is named, on r²SCAN+rVV10 structures that the learned potential PET-MAD searched, at 0 K with static nuclei. One-shot HSE06 is HSE06's energy and levels on r²SCAN+rVV10's orbitals, without self-consistency. It hasn't been checked against measurements. A search with twice the effort, from another seed, found a lower form, by over 0.02 J/m², in 3 of 34 films with an ending or moved ions that keep their phase. The largest gain was 0.09 J/m², or 8% of their mean surface energy. The records give the forms so found, but a film with no such start may have missed as much."], "members": [{"member": "1 × (O replaced by 2 F) on each face", "r²SCAN+rVV10": 90.4, "r²SCAN": 67.0, "PBEsol": 66.3, "LDA": 81.1, "one-shot HSE06": 60.6}, {"member": "2 × (O replaced by 2 F) on each face", "r²SCAN+rVV10": -55.7, "r²SCAN": -81.2, "PBEsol": -58.9, "LDA": -57.5, "one-shot HSE06": -84.6}], "agreement": {"margin": 3.0, "all methods": {"on_each_member's_sign": {"agree": 2, "disagree": 0}, "on_each_pair's_order": {"agree": 1, "disagree": 0}}, "r²SCAN against r²SCAN+rVV10": {"on_each_member's_sign": {"agree": 2, "disagree": 0}, "on_each_pair's_order": {"agree": 1, "disagree": 0}, "mean_difference": -24.5, "mean_absolute_difference_as_percent_of_the_mean_size": 33.5, "mean_absolute_difference_in_changes_between_members_as_percent_of_their_mean_size": 1.4}, "PBEsol against r²SCAN+rVV10": {"on_each_member's_sign": {"agree": 2, "disagree": 0}, "on_each_pair's_order": {"agree": 1, "disagree": 0}, "mean_difference": -13.7, "mean_absolute_difference_as_percent_of_the_mean_size": 18.7, "mean_absolute_difference_in_changes_between_members_as_percent_of_their_mean_size": 14.3}, "LDA against r²SCAN+rVV10": {"on_each_member's_sign": {"agree": 2, "disagree": 0}, "on_each_pair's_order": {"agree": 1, "disagree": 0}, "mean_difference": -5.55, "mean_absolute_difference_as_percent_of_the_mean_size": 7.6, "mean_absolute_difference_in_changes_between_members_as_percent_of_their_mean_size": 5.1}, "one-shot HSE06 against r²SCAN+rVV10": {"on_each_member's_sign": {"agree": 2, "disagree": 0}, "on_each_pair's_order": {"agree": 1, "disagree": 0}, "mean_difference": -29.3, "mean_absolute_difference_as_percent_of_the_mean_size": 40.2, "mean_absolute_difference_in_changes_between_members_as_percent_of_their_mean_size": 0.6}}}, {"quantity": "the energy of the change from the bare film, against free HF and H2O at 0 K, in eV for each (O replaced by 2 F)", "methods_and_checks": ["Single points, in VASP unless another code is named, on r²SCAN+rVV10 structures that the learned potential PET-MAD searched, at 0 K with static nuclei. One-shot HSE06 is HSE06's energy and levels on r²SCAN+rVV10's orbitals, without self-consistency. It hasn't been checked against measurements. A search with twice the effort, from another seed, found a lower form, by over 0.02 J/m², in 3 of 34 films with an ending or moved ions that keep their phase. The largest gain was 0.09 J/m², or 8% of their mean surface energy. The records give the forms so found, but a film with no such start may have missed as much."], "members": [{"member": "1 × (O replaced by 2 F) on each face", "r²SCAN+rVV10": -1.363, "r²SCAN": -1.328, "PBEsol": -1.129, "LDA": -1.315, "one-shot HSE06": -1.176}, {"member": "2 × (O replaced by 2 F) on each face", "r²SCAN+rVV10": -1.85, "r²SCAN": -1.85, "PBEsol": -1.566, "LDA": -1.766, "one-shot HSE06": -1.749}], "agreement": {"margin": 0.03, "all methods": {"on_each_member's_sign": {"agree": 2, "disagree": 0}, "on_each_pair's_order": {"agree": 1, "disagree": 0}}, "r²SCAN against r²SCAN+rVV10": {"on_each_member's_sign": {"agree": 2, "disagree": 0}, "on_each_pair's_order": {"agree": 1, "disagree": 0}, "mean_difference": 0.0175, "mean_absolute_difference_as_percent_of_the_mean_size": 1.1, "mean_absolute_difference_in_changes_between_members_as_percent_of_their_mean_size": 7.2}, "PBEsol against r²SCAN+rVV10": {"on_each_member's_sign": {"agree": 2, "disagree": 0}, "on_each_pair's_order": {"agree": 1, "disagree": 0}, "mean_difference": 0.259, "mean_absolute_difference_as_percent_of_the_mean_size": 16.1, "mean_absolute_difference_in_changes_between_members_as_percent_of_their_mean_size": 10.3}, "LDA against r²SCAN+rVV10": {"on_each_member's_sign": {"agree": 2, "disagree": 0}, "on_each_pair's_order": {"agree": 1, "disagree": 0}, "mean_difference": 0.066, "mean_absolute_difference_as_percent_of_the_mean_size": 4.1, "mean_absolute_difference_in_changes_between_members_as_percent_of_their_mean_size": 7.4}, "one-shot HSE06 against r²SCAN+rVV10": {"on_each_member's_sign": {"agree": 2, "disagree": 0}, "on_each_pair's_order": {"agree": 1, "disagree": 0}, "mean_difference": 0.144, "mean_absolute_difference_as_percent_of_the_mean_size": 9.0, "mean_absolute_difference_in_changes_between_members_as_percent_of_their_mean_size": 17.7}}}, {"quantity": "the mean surface energy of its two faces, against free NH3 and H2O at 0 K, in J/m²", "methods_and_checks": ["Single points, in VASP unless another code is named, on r²SCAN+rVV10 structures that the learned potential PET-MAD searched, at 0 K with static nuclei. One-shot HSE06 is HSE06's energy and levels on r²SCAN+rVV10's orbitals, without self-consistency. It hasn't been checked against measurements. A search with twice the effort, from another seed, found a lower form, by over 0.02 J/m², in 3 of 34 films with an ending or moved ions that keep their phase. The largest gain was 0.09 J/m², or 8% of their mean surface energy. The records give the forms so found, but a film with no such start may have missed as much."], "members": [{"member": "2 × (O replaced by NH) on each face", "r²SCAN+rVV10": 2.897, "r²SCAN": 2.736, "PBEsol": 2.501, "LDA": 2.678, "one-shot HSE06": 2.53}, {"member": "1 × (3 O replaced by 2 N) on each face", "r²SCAN+rVV10": 5.502, "r²SCAN": 5.28, "PBEsol": 4.86, "LDA": 5.252, "one-shot HSE06": 4.964}], "agreement": {"margin": 0.02, "all methods": {"on_each_member's_sign": {"agree": 2, "disagree": 0}, "on_each_pair's_order": {"agree": 1, "disagree": 0}}, "r²SCAN against r²SCAN+rVV10": {"on_each_member's_sign": {"agree": 2, "disagree": 0}, "on_each_pair's_order": {"agree": 1, "disagree": 0}, "mean_difference": -0.191, "mean_absolute_difference_as_percent_of_the_mean_size": 4.6, "mean_absolute_difference_in_changes_between_members_as_percent_of_their_mean_size": 2.3}, "PBEsol against r²SCAN+rVV10": {"on_each_member's_sign": {"agree": 2, "disagree": 0}, "on_each_pair's_order": {"agree": 1, "disagree": 0}, "mean_difference": -0.519, "mean_absolute_difference_as_percent_of_the_mean_size": 12.4, "mean_absolute_difference_in_changes_between_members_as_percent_of_their_mean_size": 9.4}, "LDA against r²SCAN+rVV10": {"on_each_member's_sign": {"agree": 2, "disagree": 0}, "on_each_pair's_order": {"agree": 1, "disagree": 0}, "mean_difference": -0.234, "mean_absolute_difference_as_percent_of_the_mean_size": 5.6, "mean_absolute_difference_in_changes_between_members_as_percent_of_their_mean_size": 1.2}, "one-shot HSE06 against r²SCAN+rVV10": {"on_each_member's_sign": {"agree": 2, "disagree": 0}, "on_each_pair's_order": {"agree": 1, "disagree": 0}, "mean_difference": -0.452, "mean_absolute_difference_as_percent_of_the_mean_size": 10.8, "mean_absolute_difference_in_changes_between_members_as_percent_of_their_mean_size": 6.6}}}, {"quantity": "the film's energy over the compound's usual crystal, against free NH3 and H2O at 0 K, in meV per cation", "methods_and_checks": ["Single points, in VASP unless another code is named, on r²SCAN+rVV10 structures that the learned potential PET-MAD searched, at 0 K with static nuclei. One-shot HSE06 is HSE06's energy and levels on r²SCAN+rVV10's orbitals, without self-consistency. It hasn't been checked against measurements. A search with twice the effort, from another seed, found a lower form, by over 0.02 J/m², in 3 of 34 films with an ending or moved ions that keep their phase. The largest gain was 0.09 J/m², or 8% of their mean surface energy. The records give the forms so found, but a film with no such start may have missed as much."], "members": [{"member": "2 × (O replaced by NH) on each face", "r²SCAN+rVV10": 396.2, "r²SCAN": 374.2, "PBEsol": 342.1, "LDA": 366.3, "one-shot HSE06": 346.1}, {"member": "1 × (3 O replaced by 2 N) on each face", "r²SCAN+rVV10": 752.5, "r²SCAN": 722.2, "PBEsol": 664.7, "LDA": 718.3, "one-shot HSE06": 678.9}], "agreement": {"margin": 3.0, "all methods": {"on_each_member's_sign": {"agree": 2, "disagree": 0}, "on_each_pair's_order": {"agree": 1, "disagree": 0}}, "r²SCAN against r²SCAN+rVV10": {"on_each_member's_sign": {"agree": 2, "disagree": 0}, "on_each_pair's_order": {"agree": 1, "disagree": 0}, "mean_difference": -26.1, "mean_absolute_difference_as_percent_of_the_mean_size": 4.6, "mean_absolute_difference_in_changes_between_members_as_percent_of_their_mean_size": 2.3}, "PBEsol against r²SCAN+rVV10": {"on_each_member's_sign": {"agree": 2, "disagree": 0}, "on_each_pair's_order": {"agree": 1, "disagree": 0}, "mean_difference": -70.9, "mean_absolute_difference_as_percent_of_the_mean_size": 12.4, "mean_absolute_difference_in_changes_between_members_as_percent_of_their_mean_size": 9.5}, "LDA against r²SCAN+rVV10": {"on_each_member's_sign": {"agree": 2, "disagree": 0}, "on_each_pair's_order": {"agree": 1, "disagree": 0}, "mean_difference": -32.1, "mean_absolute_difference_as_percent_of_the_mean_size": 5.6, "mean_absolute_difference_in_changes_between_members_as_percent_of_their_mean_size": 1.2}, "one-shot HSE06 against r²SCAN+rVV10": {"on_each_member's_sign": {"agree": 2, "disagree": 0}, "on_each_pair's_order": {"agree": 1, "disagree": 0}, "mean_difference": -61.8, "mean_absolute_difference_as_percent_of_the_mean_size": 10.8, "mean_absolute_difference_in_changes_between_members_as_percent_of_their_mean_size": 6.6}}}]}